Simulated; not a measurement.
{"material": "amorphous Sb₂₀Ge₁₅Se₆₅", "nominal_atomic_percent": {"Ge": 15.0, "Sb": 20.0, "Se": 65.0}, "how_its_cells_were_made": "A learned potential (a NEP) cooled 6 melts of about 100 atoms (starting temperature 1200 K) at 0.7 K/ps, under 0.3 GPa, and another, PET-MAD, annealed them. VASP, in r²SCAN+rVV10 without spin, then relaxed each glass's atoms and volume at 0 K. The melts were cooled under a load, which was chosen to bring six trial glasses near their measured densities. So fast a quench leaves more disorder than a real glass has, and the composition may really crystallise or unmix.", "cell": "Number 6 of 6. One cell's values scatter about the glass's.", "atoms_in_the_cell": {"Ge": 15, "Sb": 20, "Se": 65}, "structure": {"method": "A learned potential's quench, last relaxed in r²SCAN+rVV10 by our DFT code.", "cubic_cell_side_angstrom": 14.689, "positions_angstrom": {"Ge": [[11.5, 13.91, 14.16], [5.66, 4.17, 3.96], [6.88, 8.3, 7.82], [3.59, 7.86, 8.31], [13.38, 10.12, 7.41], [1.49, 0.55, 7.01], [2.89, 11.21, 13.76], [10.93, 3.25, 8.59], [10.77, 5.34, 11.85], [5.52, 2.89, 0.42], [2.57, 1.7, 9.77], [0.02, 7.36, 9.17], [10.5, 14.66, 2.93], [5.22, 11.11, 9.1], [2.22, 11.9, 2.09]], "Sb": [[13.61, 13.25, 8.83], [0.34, 4.26, 2.77], [6.05, 10.79, 0.58], [6.96, 5.03, 12.53], [9.81, 0.12, 8.06], [8.73, 1.88, 13.99], [2.65, 12.18, 5.94], [0.01, 5.76, 11.99], [9.5, 11.53, 5.14], [10.51, 10.06, 13.32], [7.99, 1.16, 4.58], [0.72, 8.07, 4.12], [1.73, 0.69, 2.45], [8.31, 5.27, 6.32], [2.57, 1.54, 13.45], [5.71, 14.62, 8.9], [12.59, 5.34, 0.17], [13.94, 11.49, 13.34], [11.78, 7.02, 3.23], [7.97, 8.67, 3.01]], "Se": [[3.03, 4.67, 5.61], [1.44, 7.87, 7.34], [13.91, 7.98, 2.0], [8.2, 2.95, 11.65], [8.08, 14.16, 9.86], [8.37, 11.16, 12.27], [10.53, 1.64, 4.6], [8.23, 14.61, 2.29], [3.12, 0.01, 5.37], [4.38, 5.8, 9.16], [8.77, 2.5, 7.69], [3.66, 3.84, 14.0], [8.98, 6.68, 12.63], [10.54, 6.68, 0.97], [3.67, 9.56, 9.95], [10.44, 5.39, 9.51], [7.42, 11.16, 3.6], [11.13, 11.78, 0.49], [11.7, 11.79, 7.7], [1.0, 8.05, 11.22], [10.45, 9.37, 3.18], [12.61, 8.15, 8.47], [0.18, 5.66, 5.02], [5.08, 12.83, 10.7], [11.94, 0.75, 1.23], [12.29, 10.75, 11.48], [5.07, 11.94, 6.89], [12.42, 7.05, 12.2], [13.59, 9.75, 5.05], [0.33, 13.16, 2.71], [8.03, 13.67, 6.08], [12.47, 4.03, 2.45], [4.79, 1.94, 10.49], [7.69, 8.82, 0.39], [11.65, 1.5, 9.86], [2.16, 14.13, 9.03], [5.19, 3.64, 6.2], [7.14, 4.61, 0.43], [3.66, 11.13, 3.8], [9.82, 14.63, 12.66], [4.0, 5.86, 3.72], [1.75, 9.97, 0.79], [0.45, 11.13, 8.63], [6.22, 0.9, 14.08], [11.52, 3.55, 13.21], [7.48, 10.33, 8.88], [10.92, 5.7, 6.28], [14.52, 5.03, 9.53], [13.52, 13.99, 12.91], [6.47, 6.76, 9.67], [5.1, 2.23, 2.69], [1.06, 2.3, 11.49], [14.05, 14.38, 6.48], [4.97, 8.26, 6.44], [0.55, 1.83, 0.38], [3.51, 13.1, 0.46], [7.59, 12.49, 14.01], [1.76, 2.78, 7.77], [7.95, 4.78, 3.76], [8.68, 7.92, 6.35], [12.21, 3.78, 6.64], [4.79, 10.02, 13.1], [1.51, 11.76, 11.96], [0.29, 2.05, 4.12], [11.43, 12.71, 3.84]]}}, "density": {"method": "The volume that VASP's r²SCAN+rVV10 gave after the learned potential's quench.", "known_error": "It was about 4% under the measured density in 32 chalcogenide glasses and films.", "g_per_cm3": 4.54}, "thermal_conductivity": {"method": "Calculated by the harmonic theory of Allen and Feldman, in r²SCAN+rVV10 without spin, by our plane-wave PAW DFT code. That relaxed the cell's atoms again at its volume, to 0.003 eV/Å, and found its force constants by perturbation theory, at 300 eV and Γ. They were interpolated to 4×4×4 wavevectors, with the long-ranged forces of the Born charges. A mode's diffusivity sums its couplings to the others by the heat flux, and we gave that sum's delta function a Gaussian's standard deviation of 0.36 meV, which is four spacings of the lower half of the modes. The modes have Bose–Einstein statistics, and the structure is frozen at every temperature. Anharmonicity, the long free paths of sound waves, any electrons' heat and a film's interfaces are left out.", "known_error": "It usually reads low, and it failed its check on changes. For about 35 chalcogenide glasses and films at room temperature, it gave a median of about 0.75 of the measured value, and 0.6 to 1.15 for eight in ten. Most bulk selenides read about 0.7, as did Ge₂Sb₂Te₅, the best-measured film, while one laboratory's films and two Te-rich glasses mostly read high. It followed the changes among bulk Ge–Ga–Se glasses, but among like tellurides it did worse than assuming none. Other temperatures are unchecked, and many such glasses soften or crystallise below 600 K.", "at_300_k_w_per_m_k": 0.135, "along_x_y_and_z_at_300_k_w_per_m_k": [0.131, 0.129, 0.145], "by_temperature_w_per_m_k": {"100 K": 0.121, "150 K": 0.129, "200 K": 0.132, "250 K": 0.134, "300 K": 0.135, "400 K": 0.136, "500 K": 0.136, "600 K": 0.137}}, "dielectric_response": {"method": "Perturbation theory in r²SCAN+rVV10 by our DFT code, on one shifted k-point, with the ions' part from the harmonic modes at Γ. One soft mode can dominate that part in a cell.", "known_error": "These weren't checked against measurements, and defect levels in a quenched cell's gap can inflate them. In 99 chalcogenide cells the electronic constant was a median 6% above that of a method in VASP, and the static one 9%.", "electronic_dielectric_constant": 7.15, "static_dielectric_constant": 12.4, "mean_born_charges_e": {"Ge": 2.44, "Sb": 2.53, "Se": -1.34}}, "run_times": ["r²SCAN+rVV10 relaxation, perturbation theory with a field and Allen–Feldman sums in our DFT code (100 atoms): 1,222 s on 16 vCPUs (AMD EPYC)."]}